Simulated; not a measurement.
{"formula": "LaBiSe3", "space_group": "Cmcm", "property": "relaxed structure and formation energy", "method": {"name": "r²SCAN+rVV10", "program": "dft", "known_error": "On compounds with a large volume per atom in our tests, it missed measured formation enthalpies by 0.06 eV per atom and volumes by 1.7% on average. Its competing phases and elements may have used any of our builds. Put on one zero, their energies agreed within 0.13 meV per atom in nine of ten, but about one magnetic run in fifty ended in another state."}, "notes": ["A learned potential took the relaxation's first steps, and DFT finished it. No distortion of lower symmetry was looked for, except any that an order of spins or orbitals brings, so the crystal may be unstable against one.", "The values with spin–orbit coupling rest on a further run, with no atom moved. All the others leave it out. In our tests on four compounds of Pb, formation energies lay 0.12 eV per atom below measured enthalpies on average without the coupling, and 0.03 below with it.", "The hull is built from a list of measured and predicted phases of these elements, in the same method. Most of those were relaxed by a learned potential and then loosely by DFT, which in a few left the potential's cell as it was.", "Without spin–orbit coupling, which lowers free atoms of Tl, Pb, Bi and Po, the cohesive energy is too high.", "A label such as Se1 counts that element's sites, in the structure's order.", "The formation energy is relative to double hcp La, rhombohedral Bi and trigonal Se.", "Its two gaps alone don't show whether spin–orbit coupling has inverted the bands.", "Without spin–orbit coupling, the gap in r²SCAN+rVV10 of a compound of Pb, Bi or Po can be far wider than the real one, as it is in PbTe and Bi₂Te₃.", "With spin–orbit coupling a gap in r²SCAN+rVV10 is usually too narrow, unless the bands are inverted, so it needn't be nearer the real one than the gap without."], "values": {"formation_energy_eV_per_atom": -1.37, "energy_above_hull_meV_per_atom": 28, "cohesive_energy_eV_per_atom": 4.35, "band_gap_eV": 1.11, "gap_is_direct": false, "least_direct_gap_eV": 1.15, "density_g_per_cm3": 6.85, "volume_Å3_per_atom": 28.37, "magnetic_order": "none", "formation_energy_with_spin_orbit_eV_per_atom": -1.31, "band_gap_with_spin_orbit_eV": 0.29, "least_direct_gap_with_spin_orbit_eV": 0.29, "dimensions_of_bonding": 3, "is_polar": false, "nearest_neighbours_Å": {"Bi–Se": 2.83, "La–Se": 2.97}, "neighbours": {"La": "8 Se (2 at 2.97, 4 at 3.14 and 2 at 3.41 Å)", "Bi": "6 Se (2 at 2.83 and 4 at 2.95 Å) [BiSe₆ octahedron, angles 83 to 97°]", "Se1": "2 Bi at 2.83 Å and 2 La at 2.97 Å", "Se2": "2 Bi at 2.95 Å and 3 La (2 at 3.14 and 1 at 3.41 Å)"}, "lowest_mixture_of_other_formulas": [{"formula": "Bi2Se3", "space_group": "R-3m", "share_of_atoms": 0.5, "formation_energy_eV_per_atom": -0.439, "structure_is_from": "the Materials Project"}, {"formula": "La2Se3", "space_group": "Pnma", "share_of_atoms": 0.5, "formation_energy_eV_per_atom": -2.356, "structure_is_by_analogy": true}], "energy_above_that_mixture_meV_per_atom": 28}, "structure": {"cell": {"a": 4.148, "b": 13.474, "c": 10.15}, "sites": [["La", "4c", 0, 0.2486, 0.25], ["Bi", "4a", 0, 0, 0], ["Se", "4c", 0, 0.9067, 0.25], ["Se", "8f", 0, 0.3501, 0.5578]], "relaxed_in": "r²SCAN+rVV10", "before_relaxation": {"source": "a calculated one, made by putting other elements into a structure from the Materials Project or the Crystallography Open Database and relaxing it with the learned potential PET-OMat", "space_group": "Cmcm", "cell": {"a": 4.189, "b": 13.733, "c": 10.165}, "sites": [["La", "4c", 0, 0.2487, 0.25], ["Bi", "4a", 0, 0, 0], ["Se", "4c", 0, 0.902, 0.25], ["Se", "8f", 0, 0.3499, 0.5565]]}}, "notes_on_the_results": {"notes": ["Through its 8 Se, La shares faces with 2 La, edges with 4 La and 6 Bi, and corners with 4 Bi. Through its 6 Se, Bi shares edges with 6 La and 2 Bi, and corners with 4 La and 2 Bi (Bi–Se–Bi 127°).", "Another structure of this formula, one from Alexandria in space group Pnma, lies 6 meV per atom below the crystal. That structure has a formation energy of −1.376 eV per atom and 27.3 Å³ per atom, and is listed with 20 atoms in its primitive cell. On its own mesh of k-points, that structure's gap is 1.5 eV in r²SCAN+rVV10.", "No moments survive from a start with parallel spins.", "The band gap is indirect, from the zone-boundary point k = (0, 1, 0) to a point near k = (0, 1, 0.33). At their nearest, the two edges' k-points lie 0.21 Å⁻¹ apart. The least direct gap lies at the zone-boundary point k = (0, 1, 0). Here k is in the reciprocal axes of the conventional cell."]}, "run_times": {"relaxation_and_ground_state": ["The learned potential PET-MAD, first guess at the structure, which DFT may not use (10 atoms): 15 s on 4 vCPUs (AMD EPYC).", "r²SCAN+rVV10 single point, 3 runs (10 atoms): from 5 s (24 k-points) to 12 s (144 k-points) on 4 vCPUs, summing to 27 s.", "r²SCAN+rVV10 relaxation (10 atoms, 48 k-points, 5 steps): 20 s on 4 vCPUs (Intel Xeon Platinum 8488C).", "r²SCAN+rVV10 single point with band energies (10 atoms, 48 k-points, bands at 67 k-points): 9 s on 16 vCPUs (Intel Xeon).", "r²SCAN+rVV10 single point with band energies, 2 runs (10 atoms, 48 k-points): 13 s (bands at 7 k-points) and 19 s (bands at 25 k-points) on 4 vCPUs (Intel Xeon).", "r²SCAN+rVV10+SOC single point with band energies (10 atoms, 24 k-points, bands at 11 k-points): 32 s on 4 vCPUs (Intel Xeon 6975P-C).", "r²SCAN+rVV10+SOC single point with band energies (10 atoms, 24 k-points, with a search for the band edges over many further k-points): 3 s on one H100 GPU.", "Together these used 11 vCPU-minutes and 3 s of an H100."]}}